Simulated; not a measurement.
{"formula": "ScTiIrO6", "space_group": "P-31c", "property": "electric field gradients and quadrupole couplings", "method": {"name": "r²SCAN", "program": "our DFT code", "known_error": "In our tests on 74 crystals, none a known magnet or with a U, 83 quadrupole couplings lay typically 10% from the measured ones, but small ones can be far off, and in four salts with nearly degenerate d orbitals Fe's Mössbauer splittings were mostly 1.6 to 3 times too large."}, "notes": ["The gradients are for atoms at rest. Vzz is the tensor's principal value of largest size. A coupling is the size of eQVzz/h, for the isotope's tabulated quadrupole moment Q (Stone, IAEA, INDC(NDS)-0833, 2021). The gradients are calculated with harder PAW data than usual, which can change the gradients at elements other than Ir by about a tenth.", "Spin–orbit coupling is left out, which can move the gradients at and beside Ir. In our tests it moved some heavy elements' by next to nothing, and Bi's in Bi₂Se₃ by over half.", "The gradient at Ir is less sure than the known error says. In our repeats of gradients over 0.3 × 10²¹ V/m² that passed our other checks, our DFT code's and VASP's sizes differed by over a quarter at 17 of 48 sites of Ni and 12 of 44 of Ir, against 4% of all others.", "The gradients are those of the magnetic state, whose order, uneven filling of the orbitals or slight distortion can give a site a gradient or an asymmetry that the structure's symmetry forbids. Where it makes a site's atoms differ, the largest is given. An NQR line leaves out the hyperfine field of that order, which would split it.", "The remaining notes are on the crystal's structure and ground state.", "The magnetic orders were compared without spin–orbit coupling, which is strong on Ir, and can change which is lowest.", "r²SCAN can choose the wrong magnetic order, or give one to a crystal that really has none."], "caution": "The crystal's structure or ground state is in some doubt; see the notes after the results.", "structure": {"cell": {"a": 5.027, "c": 9.184}, "sites": [["Sc", "2b", 0, 0, 0], ["Ti", "2c", "1/3", "2/3", 0.25], ["Ir", "2d", "2/3", "1/3", 0.25], ["O", "12i", 0.0004, 0.3446, 0.1343]], "relaxed_in": "r²SCAN", "starting_structure": "a calculated one from the Alexandria database"}, "values": {"sites": {"Sc": {"Vzz_1e21_V_per_m2": -1.0, "asymmetry": 0.0, "isotope": "45Sc", "quadrupole_coupling_size_MHz": 5.31, "highest_NQR_line_MHz": 1.14}, "Ti": {"Vzz_1e21_V_per_m2": 0.87, "asymmetry": 0.0, "isotope": "49Ti", "quadrupole_coupling_size_MHz": 5.17, "highest_NQR_line_MHz": 1.11}, "O": {"Vzz_1e21_V_per_m2": 7.0, "asymmetry": 0.14, "isotope": "17O", "quadrupole_coupling_size_MHz": 4.33, "highest_NQR_line_MHz": 1.29}}}, "ground_state": {"method": "r²SCAN", "program": "our DFT code", "energy_above_hull_meV_per_atom": 74, "magnetic_order": "antiferromagnetic", "kind_of_order_is_decided_in_this_method": false}, "notes_on_the_results": {"notes": ["By Löwdin's projections, Ir's d orbitals hold 6.79 electrons, and dxy + dx²−y² − (dxz + dyz)/2 − dz² is +0.01, with z along the axis of Vzz. These counts move charge from anions to cations, so they compare only between sites with like neighbours, and to about 0.03 electron. A positive imbalance makes Vzz more positive, but uneven p orbitals, which aren't counted, often outweigh it.", "The remaining notes are on the crystal's structure and ground state.", "The magnetic order is undecided, since the lowest states are too close to rank with confidence.", "The Ir ions lie on a symmetry axis and, by a rough count from the net moment, may have their d level partly filled, and no run started from a Jahn–Teller distortion that alternates from ion to ion. So r²SCAN could have missed a gap that needs such a distortion, or an order of the orbitals or charges.", "Without a U, the gap in r²SCAN of a compound with moments on an open d shell can be several times too narrow.", "By the formula's charges, its Ir has four 5d electrons, and in an octahedron spin–orbit coupling usually leaves such an ion with no moment (J = 0). So the real crystal may well have no moments on Ir, and no order of them. In our tests K₂OsBr₆ and Ba₂YIrO₆ kept their moments even with the coupling, though both are really non-magnetic (Warzanowski et al., doi:10.1103/PhysRevB.108.125120, 2023; and Hammerath et al., arXiv:1707.06027, 2017)."]}, "run_times": {"this_property": ["Our DFT code, r²SCAN single point with electric field gradients, 2 runs (18 atoms, spin-polarised, 800 eV cutoff): 1.8 min (600 k-points) and 3.0 min (1,183 k-points) on 16 vCPUs (AMD EPYC).", "Our DFT code, r²SCAN single point (18 atoms, 600 k-points, spin-polarised): 48 s on 16 vCPUs (AMD EPYC).", "Together these used 89 vCPU-minutes."]}}